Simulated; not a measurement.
{"formula": "Ta10Al6B", "space_group": "P-31m", "property": "plasma frequency and Fermi velocity", "method": {"name": "r²SCAN", "program": "The DFT code and BoltzTraP2 26.3.1", "known_error": "In our tests on 28 metals, its plasma frequencies missed the measured ones by 13% in the median and were mostly too high, most of all in the magnets Fe and FeSn, at 1.7 and 2.6 times the measured."}, "notes": ["BoltzTraP2 interpolated the bands from 256 irreducible k-points. The sums over the Fermi surface are at 300 K, without spin–orbit coupling. The plasma frequency is Drude's, unscreened. All electrons are taken to have one mean free path λ, which isn't calculated. Correlations that make electrons heavier are left out."], "structure": {"cell": {"a": 7.794, "c": 5.264}, "sites": [["Ta", "2c", "1/3", "2/3", 0], ["Ta", "2d", "1/3", "2/3", 0.5], ["Ta", "6k", 0.2398, 0, 0.2602], ["Al", "6k", 0.4015, 0, 0.7544], ["B", "1a", 0, 0, 0]], "relaxed_in": "r²SCAN", "starting_structure": "a calculated one from the Materials Project"}, "values": {"plasma_frequency_eV": 2.79, "rms_fermi_velocity_1e5_m_per_s": 2.89, "resistivity_times_mean_free_path_1e-16_ohm_m2": 20.9, "lowest_plasma_frequency_eV": 2.15, "highest_plasma_frequency_eV": 3.76, "resistivity_times_mean_free_path_along_best_axis_1e-16_ohm_m2": 12.7, "resistivity_times_mean_free_path_along_worst_axis_1e-16_ohm_m2": 30.9}, "ground_state": {"method": "r²SCAN", "program": "dft", "energy_above_hull_meV_per_atom": 31, "magnetic_order": "none"}, "notes_on_the_results": {"notes": ["The plasma frequency is 2.15 eV in the ab plane and 3.76 along c, with a root mean square of 2.79. On their own k-mesh, these sums have 0.58 states per eV and atom at the Fermi level.", "The resistivity times λ is 30.9 × 10⁻¹⁶ Ω m² in the ab plane and 12.7 along c, with a harmonic mean of 20.9."]}, "run_times": {"this_property": ["r²SCAN single point with band energies, 5 runs (17 atoms, 200 k-points): from 9 s (bands at 44 k-points) to 28 s (bands at 320 k-points) on 16 vCPUs (AMD EPYC), summing to 91 s.", "BoltzTraP2, band interpolation and Boltzmann transport, 3 runs (17 atoms): from 3 s (7 bands, 44 irreducible k-points) to 3 s (8 bands, 256 irreducible k-points) on 4 vCPUs (AMD EPYC), summing to 9 s.", "Together these used 25 vCPU-minutes."]}}